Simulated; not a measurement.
{"step": "ZrBr4* + AlI3* → AlBrI3* + ZrBr3*", "face": "D0₂₃-ZrAl₃(110)", "about": "Part of a network of reactions for the thermal atomic layer deposition of ZrAl3 on itself. The slab was cut from the crystal at rev-vdW-DF2's lattice (a = 4.007, c = 17.296 Å), and is 8.6 Å thick, with its lowest 57% of atoms held and Al outermost. In rev-vdW-DF2 it had the lowest surface energy of 26 endings of 5 low-index faces that aren't polar, each in its smallest cell, at chemical potentials midway between those of the film's equilibria with its two neighbouring solids. In rev-vdW-DF2's tests of this slab with Cl, CO and an adatom, a finer k-mesh than the energies' moved an energy of adsorption by up to 0.03 eV (1.9%), a wider cell (where the site was the same) by 0.01 eV (0.7%), and more held layers by 0.05 eV (3.6%), where the percentages are of those energies' mean size. The film is taken to be this form of the crystal, though it may grow in another, or be amorphous.", "method": "Plane-wave PAW DFT in our DFT code. rev-vdW-DF2 made the structures and vibrations, from starts that learned potentials proposed, and r²SCAN+rVV10, optB88-vdW and RPBE are single points on those structures. optB88-vdW is close kin to rev-vdW-DF2, so their agreement shows little, and RPBE has no dispersion, so it binds large fragments too weakly. A star marks what is adsorbed. Each fragment is alone in its cell on a clean face, where a film that grows is crowded and rough. Energies are electronic, with no zero-point energy unless they say so. The slab is Al66Zr18, with its lowest 48 atoms held, in a cell of 1.47 nm² by 27.5 Å, with a dipole correction. Its k-mesh is 2×2 shifted for structures and 3×3 shifted for energies, which are extrapolated from a Gaussian smearing of 0.2 eV. Each energy had a search for lower electronic states. rev-vdW-DF2's also tested for a magnet, and the other methods have spin only where it found one. Wavenumbers are with the slab held still, so by the reduced mass the stretch of a bond to one of its atoms is too low, by up to about half where that atom is much the lighter. Reactants and products are each at their lowest found, and apart, from runs that aren't among those timed here. For a metal complex that any cycle doses, a whole silane, H2, O2, O3 and N2O, that is only among the forms in which it lands from the gas. Atoms count as bonded within 1.22 times the sum of their covalent radii plus 0.1 Å, and hollows of different stacking aren't told apart.", "search": "The learned potential PET-MAD began 36 scans and 80 guesses with the bonds half made, and refined the lowest, which it also tried at 24 other places. Another learned potential climbed from 32 copies of the lowest tops. DFT tried 4 of the lowest paths, and a lower one may exist. Moves between sites and conformers are taken to be faster than the step. One calculator jumped between all these structures, which is the likely cause of any warning on its trajectory's energy.", "known_errors": ["Against 15 barriers of small molecules on Ru, Rh, Ir and NiAl, derived from measurements (three are those of functionals that match molecular beams, one of them RPBE), the mean absolute error was 0.41 eV (46% of the mean size) in rev-vdW-DF2, 0.50 (55%) in r²SCAN+rVV10, 0.35 (39%) in optB88-vdW and 0.16 (18%) in RPBE. On average rev-vdW-DF2 put the 7 from the gas 0.56 eV (77%) too low, the 5 splittings on the surface 0.29 eV (31%) too low and the 3 recombinations 0.28 eV (22%) too high. In rev-vdW-DF2, 29 differences between them of over 0.2 eV (0.87 on average) were 58% off, and 86% had the right sign. So rev-vdW-DF2 missed our pass mark (0.2 eV and 25%, with differences under 50% off and 85% right in sign). RPBE met it. Trends between faces are barely tested. No measured case had a halogen, a precursor or a large ligand, or was on Mo or a silicide.", "In all 26 whole reactions that were checked against tabulated enthalpies (of metal halides, carbonyls and RuO₄), all four methods put the way from the gaseous precursor to the film too far uphill, by a mean 1.6 to 1.9 eV a molecule (47% to 57% of the mean size). Their spread doesn't show this error, and how it's shared among the steps is unknown.", "A random 162 steps were searched again on PET-MAD alone, about three times as hard and from another seed. In rev-vdW-DF2 its top was over 0.1 eV lower (about 14% of a typical barrier) in 24, and that much higher in 11. Only 10 of the lower ones were converged saddles that lead to the products, and those were at most 0.5 eV lower.", "As a test of the program alone, VASP made r²SCAN+rVV10 single points on the same structures for 1099 steps of smaller fragments without spin. Its barriers differed from our DFT code's by a mean 0.004 eV (0.6% of their mean size), and by at most 0.03."], "outcome": "The top is a saddle that was converged on DFT's forces, with a negative curvature along its mode. DFT relaxations from its two sides gave the structures before and after it. Those could stop at 0.05 eV/Å, so either may be a shelf and no true minimum.", "top_above_the_reactants_eV": {"rev-vdW-DF2": 1.59, "r²SCAN+rVV10": 1.8, "optB88-vdW": 1.41, "RPBE": 1.46, "range": "0.39 eV, 25% of their mean size (0.39 eV without RPBE)"}, "reaction_energy_eV": {"rev-vdW-DF2": 1.53, "r²SCAN+rVV10": 1.61, "optB88-vdW": 1.4, "RPBE": 1.2, "range": "0.41 eV, 29% of their mean size (0.21 eV without RPBE)", "signs": "agree"}, "rates": {"about": "By transition-state theory, at kT/h over the highest in free energy of the top and the two sides, with no tunnelling, diffusion or count of equivalent paths. Where two fragments meet, a constant is per site, and is to be multiplied by both coverages. The adsorbate's atoms vibrate harmonically on a rigid slab, with imaginary modes and those under 50 cm⁻¹ raised to that, which understates the entropy of what is loosely bound.", "°C": [200, 300, 400], "forward": {"rev-vdW-DF2_zero_point_change_to_the_top_eV": -0.02, "rev-vdW-DF2_prefactor_over_the_top_at_300_°C_per_s": "1.9e+13", "log10_rate_constant_per_s": {"rev-vdW-DF2": [-3.5, -0.6, 1.5], "r²SCAN+rVV10": [-5.8, -2.4, -0.1], "optB88-vdW": [-1.6, 1.1, 2.9], "RPBE": [-2.2, 0.6, 2.5], "range": [4.2, 3.5, 3.0], "range_without_RPBE": [4.2, 3.5, 3.0]}}, "backward": {"rev-vdW-DF2_zero_point_change_to_the_top_eV": -0.02, "rev-vdW-DF2_prefactor_over_the_top_at_300_°C_per_s": "4.3e+12", "log10_rate_constant_per_s": {"rev-vdW-DF2": [12.2, 12.3, 12.4], "r²SCAN+rVV10": [10.8, 11.1, 11.4], "optB88-vdW": [12.8, 12.8, 12.8], "RPBE": [10.1, 10.6, 10.9], "range": [2.7, 2.2, 1.9], "range_without_RPBE": [2.0, 1.7, 1.4]}}}, "in_rev-vdW-DF2": {"apart": {"ZrBr4*": "Zr to 4 Al and 1 Zr; Br to 1 Al (×4)", "AlI3*": "Al to 4 Al and 1 Zr; I to 1 Al (×3)", "AlBrI3*": "I to 1 Al (×3)", "ZrBr3*": "Zr to 4 Al and 1 Zr; Br to 1 Al (×3)"}, "along_the_path": {"before": {"eV_against_the_top_on_the_structures_mesh": -0.99, "parting_Zr1–Br2_Å": 2.69, "forming_Br2–Al6_Å": 5.73, "bonded": "Zr to 4 Al and 1 Zr; Br to 1 Al (×4); Al to 1 Al; I to 1 Al (×2)"}, "top": {"eV_against_the_top_on_the_structures_mesh": 0.0, "parting_Zr1–Br2_Å": 4.71, "forming_Br2–Al6_Å": 2.87, "bonded": "Zr to 4 Al and 1 Zr; Br to 1 Al (×4); Al to 1 Al; I to 1 Al (×2)"}, "after": {"eV_against_the_top_on_the_structures_mesh": -0.39, "parting_Zr1–Br2_Å": 4.87, "forming_Br2–Al6_Å": 2.5, "bonded": "Zr to 4 Al and 1 Zr; Br to 1 Al (×4); Al to 1 Al; I to 2 Al and 1 Zr; I to 1 Al"}}, "at_the_top": {"bonds_to_the_slab_Å": {"Zr1–Zr(s)": [2.99], "Zr1–Al(s)": [3.07, 3.1, 3.13, 3.15], "Br2–Al(s)": [2.42], "Br3–Al(s)": [2.58], "Br4–Al(s)": [2.75], "Br5–Al(s)": [2.62], "Al6–Al(s)": [2.61], "I7–Al(s)": [2.63], "I8–Al(s)": [2.81]}, "own_bonds_Å": {"Zr1–Br3": 2.66, "Zr1–Br4": 2.58, "Zr1–Br5": 2.64, "Br2–Al6": 2.87, "Al6–I7": 3.12, "Al6–I8": 2.79, "Al6–I9": 2.54}, "bader_charge_e": -2.42, "bader_charges_e": {"Zr1": 1.36, "Br2": -0.78, "Br3": -0.69, "Br4": -0.63, "Br5": -0.66, "Al6": 1.04, "I7": -0.69, "I8": -0.69, "I9": -0.68}, "work_function_eV": {"clean": 4.21, "with_it": 5.11}, "d_band_centre_of_the_bonded_atoms_when_clean_eV": 1.24, "largest_move_of_a_slab_atom_Å": 0.19, "wavenumbers_cm-1": "51i 15 19 24 27 33 39 45 50 53 56 59 71 74 79 81 86 92 101 121 124 161 192 197 207 243 359", "structure_Å": "Zr1 0.00 0.00 1.52; Br2 -1.57 -4.34 2.49; Br3 2.41 -0.38 2.58; Br4 -2.39 -0.48 2.36; Br5 -0.07 2.49 2.40; Al6 -3.85 -6.08 2.59; I7 -5.73 -8.56 2.71; I8 -5.89 -4.19 2.60; I9 -3.36 -6.41 5.06; Zr(s) 0.15 -0.15 -1.46; Al(s) 2.66 -0.71 0.03; Al(s) 0.72 -2.64 -0.03; Al(s) -2.51 0.35 -0.26; Al(s) -0.45 2.50 -0.20; Al(s) -1.33 -4.67 0.10; Al(s) -3.29 -6.69 0.12; Al(s) -5.34 -8.76 0.12; Al(s) -6.35 -3.74 -0.14"}}, "notes": ["Past the top further bonds part, to give AlBrI2* + ZrBr3* + I*, so the path doesn't end at the equation's products, and any backward rate follows only from detailed balance."], "run_times": ["a search for a fragment's poses with the learned potential PET-MAD (89 atoms): 825 s on 16 vCPUs (Intel Xeon).", "a search for a step's saddles with the learned potential PET-MAD (93 atoms): 3,663 s on 16 vCPUs (AMD EPYC).", "rev-vdW-DF2 search for a saddle and its ends in our DFT code, with the learned potential PET-MAD choosing the steps, 2 runs (93 atoms): 453 to 1,467 s each on 16 vCPUs (AMD EPYC, Intel Xeon).", "rev-vdW-DF2 relaxation of a slab in our DFT code (84 atoms): 34 s on 16 vCPUs (Intel Xeon).", "rev-vdW-DF2 single point on a slab in our DFT code, with a search for lower electronic states, 3 runs (84 to 93 atoms): 20 to 343 s each on 16 vCPUs (AMD EPYC).", "r²SCAN+rVV10 single point on a slab in our DFT code, with a search for lower electronic states, 2 runs (84 to 93 atoms): 112 to 520 s each on 16 vCPUs (AMD EPYC, Intel Xeon).", "optB88-vdW single point on a slab in our DFT code, with a search for lower electronic states, 2 runs (84 to 93 atoms): 52 to 71 s each on 16 vCPUs (AMD EPYC).", "RPBE single point on a slab in our DFT code, with a search for lower electronic states, 2 runs (84 to 93 atoms): 30 to 35 s each on 16 vCPUs (AMD EPYC).", "searches for saddles and their ends with a learned potential, and not DFT (93 atoms): 41 s on one shared H100.", "rev-vdW-DF2 force constants of an adsorbate by finite differences in our DFT code, 2 runs (93 atoms): 289 to 367 s each on 16 vCPUs (AMD EPYC)."]}